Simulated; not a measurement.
{"formula": "Sc3Mn3Ge2Si", "space_group": "P-62m", "property": "electric field gradients and quadrupole couplings", "method": {"name": "r²SCAN", "program": "dft", "known_error": "In our tests on 74 crystals, none a known magnet or with a U, 83 quadrupole couplings lay typically 10% from the measured ones, but small ones can be far off, and in four salts with nearly degenerate d orbitals Fe's Mössbauer splittings were mostly 1.6 to 3 times too large."}, "notes": ["The gradients are for atoms at rest. Vzz is the tensor's principal value of largest size. A coupling is the size of eQVzz/h, for the isotope's tabulated quadrupole moment Q (Stone, IAEA, INDC(NDS)-0833, 2021).", "The remaining notes are on the crystal's structure and ground state.", "A non-collinear magnetic order, of which none was calculated, may be lower.", "r²SCAN can give a metal moments that are too large, or that the real one lacks, and can choose the wrong order.", "r²SCAN's large moments on Mn made several metals' volumes over 5% too large in our tests."], "caution": "Some of these results are doubtful; see the notes after them.", "structure": {"cell": {"a": 6.671, "c": 3.944}, "sites": [["Sc", "3f", 0.418, 0, 0], ["Mn", "3g", 0.7644, 0, 0.5], ["Ge", "2d", "1/3", "2/3", 0.5], ["Si", "1a", 0, 0, 0]], "relaxed_in": "r²SCAN", "starting_structure": "a guess, made by putting other elements into another crystal's structure, and relaxing or resizing it with learned potentials"}, "values": {"sites": {"Sc": {"Vzz_1e21_V_per_m2": 0.69, "asymmetry": 0.12, "isotope": "45Sc", "quadrupole_coupling_size_MHz": 3.66, "highest_NQR_line_MHz": 0.783}, "Mn": {"Vzz_1e21_V_per_m2": 3.04, "asymmetry": 0.38, "isotope": "55Mn", "quadrupole_coupling_size_MHz": 24.3, "highest_NQR_line_MHz": 7.09}, "Ge": {"Vzz_1e21_V_per_m2": -3.46, "asymmetry": 0.54, "isotope": "73Ge", "quadrupole_coupling_size_MHz": 16.4, "highest_NQR_line_MHz": 2.67}, "Si": {"Vzz_1e21_V_per_m2": -1.52, "asymmetry": 0.14}}}, "ground_state": {"method": "r²SCAN", "program": "dft", "energy_above_hull_meV_per_atom": 0, "magnetic_order": "antiferromagnetic"}, "notes_on_the_results": {"notes": ["Among the atoms of Sc, Vzz lies along 2 different directions.", "At Mn, Ge and Si, a coarser mesh of k-points may change the gradient by up to a quarter, or by 0.04 × 10²¹ V/m² where it is small.", "The gradients are those of the magnetic state, whose order, uneven filling of the orbitals or slight distortion can give a site a gradient or an asymmetry that the structure's symmetry forbids. Where it makes a site's atoms differ, the largest is given. Vzz runs from −0.29 to +0.69 at Sc, from −2.04 to +3.04 at Mn and from −3.46 to −2.91 at Ge. An NQR line leaves out the hyperfine field of that order, which would split it.", "The remaining notes are on the crystal's structure and ground state.", "In its magnetic order, a distortion strains the crystal by up to 0.4% and shifts atoms by up to 0.03 Å, which is averaged out in the structure that is given."]}, "run_times": {"this_property": ["r²SCAN single point with electric field gradients, 2 runs (18 atoms, spin-polarised): 73 s (324 k-points) and 2.6 min (616 k-points) on 16 vCPUs (AMD EPYC)."]}}